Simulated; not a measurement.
{"formula": "PtSnSe", "space_group": "Pca2_1", "property": "point defect", "of": {"defect": "I on Se's site"}, "method": {"name": "HSE06 supercell at one k-point, with the atoms held where r²SCAN left them after a search in PBEsol, and corrected for its size", "program": "VASP 6.6.1, with our DFT code for the band gap and the permittivities, and pydefect 0.10.1 for the correction", "known_error": "Twenty donors' levels were 0.13 eV from measured ones on average, but the eight deeper than 0.1 eV were 0.3 off and the worst 1.2."}, "notes": ["Charges from +1 to −1 were calculated, in a supercell of 48 atoms whose images lie 10.9 Å apart. There, at one mean-value k-point, away from Γ, VASP relaxed ten defect structures with PBEsol, and then, with r²SCAN, the best at each charge that the defect held. A relaxation stops, often at its first step in the second functional, once it is predicted to gain under 4 meV more in the first or 8 meV in the second, and that gain is counted. One that runs out of steps may have up to 50 meV left. The size correction (after Kumagai and Oba) uses a static permittivity of 25 to 29 by axis.", "Only the nearest neighbours are listed, so longer bonds may be left out.", "A shallow level's depth isn't the hybrid's own, since the model takes its mass and permittivity from the study in r²SCAN."], "caution": "Some of these results are doubtful; see the notes after them.", "structure": {"cell": {"a": 6.319, "b": 6.335, "c": 6.297}, "sites": [["Pt", "4a", 0.0009, 0.2457, 0], ["Sn", "4a", 0.1207, 0.6276, 0.1201], ["Se", "4a", 0.1223, 0.1286, 0.3783]], "relaxed_in": "r²SCAN", "starting_structure": "a calculated one from the Materials Cloud three-dimensional crystals database, as copied in the data set Massive Atomic Diversity"}, "values": {"host_band_gap_eV": 0.64, "stable_charges": [1, 0], "further_charges_may_be_stable": true, "transition_levels": [{"charges": "+1/0", "above_valence_band_eV": 0.64, "below_conduction_band_eV": 0.0, "kind": "shallow donor"}]}, "ground_state": {"method": "r²SCAN", "program": "our DFT code", "energy_above_hull_meV_per_atom": 0, "magnetic_order": "none"}, "notes_on_the_results": {"notes": ["VASP then ran HSE06 on two of the defect's structures and on the perfect cell, with the atoms held. Those are the states that were stable in r²SCAN or might become so, and the hybrid hasn't tested any other charge. The valence-band top is the perfect cell's highest level, moved by r²SCAN's step from its k-point to the true top, and the gap of 0.6 eV is HSE06's by our DFT code. These values leave out spin–orbit coupling, which hardly changes the ground state's gap.", "As the Fermi level rises through the gap, the defect's charge goes from +1 to 0. (+1/0) is shallow: no deeper state of its electron was found, and a hydrogen-like model with a calculated band mass of 0.18 free-electron masses binds it by under 0.01 eV. No negative state was found to be stable in the gap.", "Counting from the valence-band top, the study from r²SCAN's energies, in the same gap, has (+1/0) shallow, under 0.01 eV from the conduction-band bottom by a hydrogen-like model.", "At a charge of +1, it has 3 Pt at 2.69 to 2.72 Å and 1 Sn at 2.90 Å, where Se had 3 Pt at 2.61 Å and 1 Sn at 2.66 Å.", "In HSE06 some of the charge is in a band at a charge of 0, so that state is left out.", "This method can miss carriers that trap themselves on low-spin Co in its oxides, so it may miss one on Pt here, and a shallow level may in truth be deep. At a charge of −1 the extra electrons spread widely from each of the search's usual starting structures that settled in PBEsol, whose conduction band lies too low. So four distorted starting structures were relaxed again at a k-point where that band lies 0.20 eV higher. None gave a settled structure with those electrons localised in the gap. A DX centre isn't ruled out.", "These further numbers aren't settled. A state at a charge of 0 isn't counted, since some of the charge is in a band. If it is counted, then by HSE06's own states, at +1 and 0, (+1/0) lies 0.31 eV inside the conduction band. The energy of so spread an electron depends on the cell. At its one k-point, the perfect crystal's lowest empty level lies 0.52 eV above the conduction-band bottom, and the electron gains up to 0.13 eV by exchange with itself.", "The remaining notes are on the crystal's structure and ground state.", "In r²SCAN, a gap as narrow as this crystal's is often half the real one, or less."]}, "run_times": {"this_property": ["Our DFT code, r²SCAN single point (12 atoms, 36 k-points): 12 s on 4 vCPUs (AMD EPYC).", "Our DFT code, HSE06 single point with band energies, 2 runs (12 atoms, 54 k-points): 1.8 min (bands at 1 k-point) and 2.9 min (bands at 6 k-points) on 16 vCPUs (AMD EPYC).", "Our DFT code, HSE06 single point (12 atoms, 54 k-points): 75 s on 16 vCPUs (AMD EPYC).", "Our DFT code, r²SCAN single point with band energies (12 atoms, 5×5×5 k-mesh, bands at 4 k-points): 19 s on 4 vCPUs (AMD EPYC).", "Our DFT code, r²SCAN DFPT Γ-point phonons, permittivity and Born charges with their ground state (12 atoms, 150 k-points, 576-point k-mesh for the density and further k-points of its own for the field's response): 5.6 min on 16 vCPUs (AMD EPYC).", "pydefect, finite-size charge corrections, 10 runs: 2 s each on 4 vCPUs, summing to 20 s.", "Its runs, timed or not, include those on the perfect crystal, and the semilocal search for the defect's structures."]}}